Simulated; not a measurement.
{"formula": "Ca3Mo2Si3O12", "space_group": "Ia-3d", "property": "magnetic ground state among collinear orders", "method": {"name": "r²SCAN+U (U = 2.7 eV on Mo)", "program": "dft", "known_error": "On oxides and halides with a U in our tests, it told rightly whether a magnet has a net moment or is an antiferromagnet in 158 of 184, missed measured ordered moments by 0.3 μB on average, and gave an order to 10 of 11 that really have none."}, "notes": ["The moments are spins alone, and a site's is that within a sphere whose radius is about 0.4 of its atom's shortest bond. That holds only a third to three quarters of a 4d or 5d ion's spin.", "The gap in r²SCAN+U may be too narrow, but a U on Mo or W can also open a gap in a crystal that is really a metal."], "caution": "Some of these results are doubtful; see the notes after them.", "values": {"magnetic_order": "antiferromagnetic", "kind_of_order_is_decided_in_this_method": true, "net_moment_μB_per_formula_unit": 0.0, "site_moments_μB": {"Mo": [1.77, -1.77]}, "list_of_orders": [{"order": "the ground state's order (spins opposed in all of the Mo–Mo pairs at 5.32 Å and none at 6.14 Å)", "energy_meV_per_magnetic_atom": -3.5}, {"order": "spins opposed in 3/4 of the Mo–Mo pairs at 5.32 Å and 1/4 at 6.14 Å", "energy_meV_per_magnetic_atom": -2.5}, {"order": "spins opposed in 5/8 of the Mo–Mo pairs at 5.32 Å and half at 6.14 Å", "energy_meV_per_magnetic_atom": -2.2}, {"order": "spins opposed in half of the Mo–Mo pairs at 5.32 Å and 2/3 at 6.14 Å", "energy_meV_per_magnetic_atom": -1.8}, {"order": "parallel spins", "energy_meV_per_magnetic_atom": 0}]}, "structure": {"cell": {"a": 12.285}, "sites": [["Ca", "24c", 0.125, 0, 0.25], ["Mo", "16a", 0, 0, 0], ["Si", "24d", 0.375, 0, 0.25], ["O", "96h", 0.0409, 0.0518, 0.6599]], "relaxed_in": "r²SCAN+U (U = 2.7 eV on Mo)", "starting_structure": "a calculated one from the Alexandria database"}, "ground_state": {"method": "r²SCAN+U", "program": "dft", "energy_above_hull_meV_per_atom": 0}, "notes_on_the_results": {"notes": ["By their coarse meshes of k-points, the list's energies can be several meV off.", "Spins are opposed in all of the Mo–Mo pairs at 5.32 Å and in none at 6.14 Å. The spins form alternating (100) layers, 3.1 Å apart.", "This is the lowest state found from 16 collinear starts. The list's distances and energies, per Mo, are from rougher runs with fewer k-points, on the structure relaxed from parallel spins. With the full k-points, and relaxed only where that promised a gain, this state lies 3.5 meV per Mo below parallel spins. The list leaves out further states, from −1.6 up."]}}